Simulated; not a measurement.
{"fragment": "Cl", "formula": "Cl", "covered_by": "N(CH3)2*, 5 in the cell, or 4.0 a nm²", "face": "tetragonal MoSi₂(112)", "about": "Part of a network of reactions for the thermal atomic layer deposition of MoSi2 on itself. The slab was cut from the crystal at rev-vdW-DF2's lattice (a = 3.215, c = 7.867 Å), and is 8.3 Å thick, with its lowest 57% of atoms held and Si outermost. In rev-vdW-DF2 it had the lowest surface energy of 19 endings of 9 low-index faces that aren't polar, each in its smallest cell, at chemical potentials midway between those of the film's equilibria with its two neighbouring solids. In rev-vdW-DF2's tests of this slab with Cl, CO and an adatom, a finer k-mesh than the energies' moved an energy of adsorption by up to 0.02 eV (1.8%), a wider cell (where the site was the same) by 0.03 eV (2.3%), and more held layers by 0.09 eV (7.4%), where the percentages are of those energies' mean size. Its outer atoms shift off their symmetric places, in patterns that lie within 0.02 eV a cell of one another. The film is taken to be this form of the crystal, though it may grow in another, or be amorphous.", "method": "Plane-wave PAW DFT in our DFT code. rev-vdW-DF2 made the structures and vibrations, from starts that learned potentials proposed, and r²SCAN+rVV10, optB88-vdW and RPBE are single points on those structures. optB88-vdW is close kin to rev-vdW-DF2, so their agreement shows little. RPBE has no dispersion, so it binds large fragments too weakly, to the slab and to each other. A star marks what is adsorbed. Energies are electronic, with no zero-point energy unless they say so. PET-MAD ran with D3 dispersion. The slab is Mo24Si60, with its lowest 48 atoms held, in a cell of 1.24 nm² by 25 Å, with a dipole correction. Its k-mesh is 2×2 shifted for structures and 3×3 for energies, which are extrapolated from a Gaussian smearing of 0.2 eV. Each energy had a search for lower electronic states. rev-vdW-DF2's also tested for a magnet, and the other methods have spin only where it found one. In a bond or a structure the slab's atoms are marked (s) and the layer's (l), and z is from the slab's highest atom under the layer alone. Atoms count as bonded within 1.22 times the sum of their covalent radii plus 0.1 Å, and hollows of different stacking aren't told apart. Wavenumbers are with the slab held still, so by the reduced mass the stretch of a bond to one of its atoms is too low, by up to about half where that atom is much the lighter. The layer is held still too, so the stretch of a heavy atom's bond to one of its light atoms can be several times too low. The layer's copies are spectators, and whatever the equation names is added to them. Every structure has that same count, which stay whole on the slab but are arranged anew, and its energy is taken against the layer alone, as its own search arranged it, which needn't be the lowest way. What is added can squeeze the spectators into the rest of a small cell, which can cost more than on a wide face at this coverage. Only a metal atom that is added, bare or in a complex, may bond to spectators, and not if one of its ligands is their like. Any other bond to one counts as another species, and so as another step. Whether such a layer would form, or last at a process's temperature, isn't tested here.", "the_layer_alone_in_rev-vdW-DF2": {"copies_by_their_bonds": {"N to 1 Si": 5}}, "known_errors": ["Against 9 binding energies of H, O and small molecules on Ru, Rh and Ir, derived from measurements, the mean absolute error was 0.33 eV (29% of the mean size) in rev-vdW-DF2, 0.49 (43%) in r²SCAN+rVV10, 0.33 (29%) in optB88-vdW and 0.29 (25%) in RPBE. In rev-vdW-DF2, all of them were too strong. RPBE's error is mostly that of NH₃ and two alkanes, which it binds too weakly or not at all. In rev-vdW-DF2, 7 differences between them of over 0.2 eV (0.61 on average) were 25% off, and 100% had the right sign. So rev-vdW-DF2 missed our pass mark (0.2 eV and 25%, with differences under 50% off and 85% right in sign). Trends between faces are barely tested. No measured case had a halogen, a precursor or a large ligand, or was on Mo or a compound.", "That check is of clean faces. Among spectators only two values were checked, water's binding among O on Ru and CO's barrier to burning among O on Rh (with 0.44 of a layer, against the measured 0.5), and the mean absolute error was 0.18 eV (20% of the mean size) in rev-vdW-DF2, 0.33 (37%) in r²SCAN+rVV10, 0.18 (21%) in optB88-vdW and 0.27 (30%) in RPBE. These are too few for a pass.", "A lower arrangement may exist. A fragment that is no step's reactant has seldom had such a start.", "Of 161 random states and tops on covered faces, a search twice as long from another seed found one lower by over 0.1 eV for 29 (18%), by 1.12 eV at most, and only a higher one for 25. It found one for 1 of the 2 that had none.", "In 14 random cases with no spin in the narrower cells, VASP's r²SCAN+rVV10 gave the saddles' heights over their two ends within 0.008 eV of this program's on average (1.0% of their mean size), and 0.04 eV at worst."], "search": "The learned potential PET-MAD relaxed 68 starts, and then 32 changes to the lowest. Another learned potential relaxed the lowest again. DFT relaxed 4 of the proposed structures.", "reaction": "Cl(g) → Cl*", "its_energy_eV": {"covered": {"rev-vdW-DF2": -3.6, "r²SCAN+rVV10": -3.66, "optB88-vdW": -3.62, "RPBE": -2.98, "range": "0.68 eV, 20% of their mean size (0.06 eV without RPBE)", "signs": "agree"}, "clean": {"rev-vdW-DF2": -3.78, "r²SCAN+rVV10": -3.88, "optB88-vdW": -3.77, "RPBE": -3.45}}, "rise_from_the_clean_face_eV": {"rev-vdW-DF2": 0.17, "r²SCAN+rVV10": 0.22, "optB88-vdW": 0.14, "RPBE": 0.47, "range": "0.33 eV, 132% of their mean size (0.08 eV without RPBE)", "signs": "agree"}, "in_rev-vdW-DF2": {"bonded": "Cl to 1 Si", "bonded_on_the_clean_face": "Cl to 1 Si", "bonds_to_the_slab_Å": {"Cl1–Si(s)": [2.16]}, "bader_charge_e": -0.74, "work_function_eV": {"the_layer_alone": 3.76, "with_it": 3.98}, "to_the_nearest_spectators_Å": ["Cl1–H(l) 2.70", "Cl1–H(l) 2.70", "Cl1–H(l) 2.80"], "structure_Å": "Cl1 0.00 0.00 2.06; Si(s) -0.15 0.14 -0.08; H(l) -2.37 -1.29 1.89; H(l) -1.72 2.06 2.34; H(l) 1.03 -2.44 2.97"}, "run_times": ["a search for a fragment's layers with the learned potential PET-MAD (165 atoms): 3,953 s on 16 vCPUs (AMD EPYC).", "anneals by molecular dynamics, and relaxations with a learned potential, and not DFT (129 atoms): 100 s on one shared H100.", "relaxations with a learned potential, and not DFT, 2 runs (129 to 130 atoms): 2 to 4 s each on one shared H100.", "rev-vdW-DF2 relaxation of a slab in our DFT code, 9 runs (129 to 130 atoms): 104 to 1,010 s each on 16 vCPUs (AMD EPYC, Intel Xeon).", "rev-vdW-DF2 single point on a slab in our DFT code, with a search for lower electronic states, 3 runs (129 to 130 atoms): 66 to 297 s each on 16 vCPUs (AMD EPYC, Intel Xeon).", "a search for a fragment's poses with the learned potential PET-MAD (85 atoms): 50 s on 16 vCPUs (AMD EPYC).", "a search for a fragment's poses among spectators with the learned potential PET-MAD (130 atoms): 473 s on 16 vCPUs (AMD EPYC).", "r²SCAN+rVV10 single point on a slab in our DFT code, with a search for lower electronic states, 2 runs (129 to 130 atoms): 141 to 216 s each on 16 vCPUs (AMD EPYC).", "optB88-vdW single point on a slab in our DFT code, with a search for lower electronic states, 2 runs (129 to 130 atoms): 65 to 66 s each on 16 vCPUs (AMD EPYC).", "RPBE single point on a slab in our DFT code, with a search for lower electronic states, 2 runs (129 to 130 atoms): 55 to 56 s each on 16 vCPUs (AMD EPYC, Intel Xeon).", "rev-vdW-DF2 force constants of an adsorbate by finite differences in our DFT code (130 atoms): 92 s on 16 vCPUs (AMD EPYC)."]}